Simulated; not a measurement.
{"formula": "Ag2MoI4O14", "space_group": "C2/c", "property": "an insulator's optical gap, which is its quasiparticle gap less the exciton's binding", "method": {"name": "G₀W₀ with the Bethe–Salpeter equation, starting from the crystal as relaxed in r²SCAN", "program": "dft", "as_run": ["Optical gap by G₀W₀ and the Bethe–Salpeter equation, in the DFT code, from r²SCAN's states on its structure from r²SCAN. Spin–orbit coupling, phonons and the ions' screening are left out."], "by_quantity": ["optical gap: G₀W₀ and the Bethe–Salpeter equation, for the lowest exciton, which may be dark or indirect; estimated for the indirect exciton, with the direct one at 3.58 eV"], "in_general": "The lowest singlet exciton's binding energy is taken off G₀W₀'s gap from r²SCAN. Spin–orbit coupling, phonons and the ions' screening are left out. The result missed 45 measured optical gaps above 3 eV by 0.4 eV on average, against HSE06's 0.8. It averaged 0.3 eV too low above 5 eV. Those tests extrapolated the basis, where this calculation takes the DFT code's correction for it, and their errors needn't hold where compact d or f levels form a band edge. The DFT code calculates the quasiparticle levels and solves the equation. Our own scripts extrapolate both in k-points, apply the DFT code's correction for the incomplete basis, subtract the binding from the gap, and use the Wannier–Mott formula for an exciton that is too wide.", "caveats": ["No parameter was fitted to measurement, but r²SCAN is G₀W₀'s usual start here because it came nearest to measured gaps in tests, which may have included this crystal."]}, "notes": ["Optical gap by G₀W₀ and the Bethe–Salpeter equation, in the DFT code, from r²SCAN's states on its structure from r²SCAN. Spin–orbit coupling, phonons and the ions' screening are left out."], "caution": "Some of these results are doubtful; see the notes after them.", "values": {"optical_gap_by_G₀W₀_and_the_Bethe–Salpeter_equation_in_eV": "3.43 (estimated for the indirect exciton, with the direct one at 3.58 eV)", "energy_of_the_lowest_direct_exciton_by_G₀W₀_and_the_Bethe–Salpeter_equation_in_eV": 3.58, "excess_of_the_least_direct_gap_over_the_band_gap_by_G₀W₀_before_the_exciton_in_eV": 0.15, "binding_energy_of_the_exciton_that_the_optical_gap_counts_in_eV": 0.55, "band_gap_by_G₀W₀_before_the_exciton_in_eV": 3.98, "is_found_to_have_a_dark_or_weak_lowest_exciton_with_no_bright_line_within_0.4_eV_(counted_as_no_if_its_brightness_isn't_calculated)": true}, "structure": {"cell": {"a": 12.571, "b": 5.702, "c": 17.516, "beta": 99.07}, "sites": [["Ag", "8f", 0.1747, -0.0014, 0.4615], ["Mo", "4e", 0, 0.9264, 0.25], ["I", "8f", 0.0435, 0.4134, 0.5886], ["I", "8f", 0.2125, 0.5048, 0.8265], ["O", "8f", 0.0128, 0.151, 0.8592], ["O", "8f", 0.0493, 0.3062, 0.9976], ["O", "8f", 0.1093, 0.1107, 0.2552], ["O", "8f", 0.1146, 0.3707, 0.7491], ["O", "8f", 0.1224, 0.3899, 0.3907], ["O", "8f", 0.1619, 0.2553, 0.5681], ["O", "8f", 0.2362, 0.2547, 0.1213]], "relaxed_in": "r²SCAN", "starting_structure": "a measured one from the Crystallography Open Database"}, "notes_on_the_results": {"notes": ["Band gap by G₀W₀: 3.98 eV, indirect, from the zone-boundary point k = (1, 0, 0) to the zone-boundary point k = (0.5, 0.5, 0). The least direct gap is 4.13 eV, at the zone-boundary point k = (1, 0, 0). Here k is in the reciprocal axes of the conventional cell.", "On r²SCAN's bands, all moved by one shift, the equation binds the lowest singlet exciton by 0.57 eV below the least direct gap, with an electronic permittivity of 4.38 in the random-phase approximation, after numerical corrections to the 0.59 and 0.57 eV that meshes of 9 and 16 k-points give. On G₀W₀'s own levels, by a run on a coarse mesh, that becomes 0.55 eV.", "The lowest singlet is dark, with an oscillator strength under 0.0001 per nm³. It sets the optical gap all the same, since it can still absorb a little, by itself or with a phonon. No bright line lies below the direct gap.", "Optical gap: 3.43 eV, with a numerical error of about 0.25 eV. That error's share from the basis isn't measured for this crystal, but is taken as 40% of G₀W₀'s correction for it, and at least 0.25 eV. The optical gap is an estimate of the indirect exciton's energy. Only the direct exciton is calculated, which lies at 3.58 eV, and the indirect one is taken to be bound as strongly. A compact exciton gains less from an indirect gap, so the real edge may lie somewhat higher. Light makes an indirect exciton only with a phonon, so absorption begins weakly.", "The compact d levels of Ag converge very slowly with the basis in GW, so where they form a band edge, the gap rests on the DFT code's correction for that basis, and may be off by a few tenths of an eV. Spin–orbit coupling narrows r²SCAN's gap by 0.06 eV, which isn't included."], "on_the_method": {"caveats": ["The optical gap is an estimate of the indirect exciton's energy.", "The compact d levels of Ag converge very slowly with the basis in GW, so where they form a band edge, the gap rests on the DFT code's correction for that basis, and may be off by a few tenths of an eV."], "uncertainty_of_the_calculation": {"optical gap": "0.25 eV"}}}, "run_times": {"this_calculation": ["G₀W₀@r²SCAN quasiparticle energies with their ground state (42 atoms, 5 k-points, 1,612 bands, 100 eV screening cutoff): 35 s on 16 vCPUs (AMD EPYC).", "G₀W₀@r²SCAN quasiparticle energies with their ground state (42 atoms, 12 k-points, 1,612 bands, 100 eV screening cutoff): 56 s on 60 vCPUs (AMD EPYC).", "G₀W₀@r²SCAN quasiparticle energies without the basis correction, with their ground state (42 atoms, 12 k-points, 1,612 bands, 100 eV screening cutoff): 1.8 min on 16 vCPUs (Intel Xeon).", "G₀W₀@r²SCAN quasiparticle energies with the basis correction, with their ground state (42 atoms, 12 k-points, 1,024 bands, 100 eV screening cutoff): 76 s on 16 vCPUs (Intel Xeon).", "r²SCAN single point with band energies, 5 runs (42 atoms): from 6 s (15 k-points, bands at 3 k-points) to 35 s (80 k-points, bands at 9 k-points) on 16 vCPUs, summing to 89 s.", "r²SCAN DFPT permittivity and Born charges with their ground state (42 atoms, 48 k-points, 96-point k-mesh for the field's response in a reduced basis): 11 min on 16 vCPUs (AMD EPYC).", "BSE@r²SCAN singlet and triplet excitons with their ground state and RPA screening, 3 runs (42 atoms, 71 valence and 12 conduction bands, 498 empty bands in the screening, 50 eV screening cutoff): from 1.7 min (9 k-points) to 9.7 min (16 k-points) on 16 vCPUs, summing to 15 min.", "BSE@r²SCAN singlet and triplet excitons with their ground state and RPA screening (42 atoms, 9 k-points, 78 valence and 45 conduction bands, 1,625 empty bands in the screening, 110 eV screening cutoff): 4.8 min on 32 vCPUs (AMD EPYC).", "BSE@G₀W₀@r²SCAN singlet exciton with its quasiparticle energies and ground state (42 atoms, 9 k-points, 71 valence and 12 conduction bands, 1,408 empty bands in the screening, 100 eV screening cutoff): 49 min on 16 vCPUs (Intel Xeon).", "r²SCAN+SOC single point with band energies (42 atoms, 15 k-points, with a search for the band edges over many further k-points): 41 s on 16 vCPUs (AMD EPYC).", "Together these used 25 vCPU-hours."]}}